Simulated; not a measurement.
{"formula": "C2H7CuNO6P2", "space_group": "P2_1/c", "property": "magnetic ordering temperature, exchange couplings and magnons", "method": {"name": "r²SCAN+rVV10 fit to collinear orders' energies, with a classical Monte Carlo", "program": "The DFT code and UppASD 6.0.2", "known_error": "Our tests had too few crystals with such spins to give its error."}, "notes": ["These values belong to the calculated collinear order, which may well not be the real one, and another order would have others.", "The couplings are from the energies of collinear orders, with the relaxed crystal held. 12 runs were made, in cells of up to 152 atoms. The k-meshes have 8 to 18 points.", "This fit gave KCuF₃ five times its measured temperature, so with spins on Cu its temperatures may be far too high.", "The Curie–Weiss temperature is much rougher than an ordering temperature, and can have the wrong sign where couplings compete.", "A coupling's neighbours are the number of such pairs that an atom of its first site has, on average.", "With the same couplings, quantum spins S would have mean-field and Curie–Weiss temperatures (S + 1)/S times as large as these classical ones.", "The remaining notes are on the crystal's structure and ground state.", "r²SCAN binds monovalent Cu in oxides too weakly against divalent Cu and the metal, by about 0.1 eV for each Cu atom in our test against measurement. So it makes Cu₂O unstable against CuO and Cu, though the real one is stable.", "Without a U, the gap in r²SCAN+rVV10 of a compound with moments on an open d shell can be several times too narrow.", "r²SCAN+rVV10 can choose the wrong magnetic order, or give one to a crystal that really has none."], "caution": "Some of these results are doubtful; see the notes after them.", "values": {"neel_temperature_K": 0.54, "mean_field_temperature_K": 4.1, "curie_weiss_temperature_K": -4.1, "model_keeps_the_order": true, "magnon_bandwidth_meV": 1.5, "fastest_magnon_speed_km_per_s": 0.93, "mean_spins_with_what_they_induce_μB": {"Cu": 1.0}, "chief_couplings": [{"pair": "Cu–Cu", "distance_Å": 3.04, "neighbours": 1, "spins": "opposed", "J_meV": -0.9}, {"pair": "Cu–Cu", "distance_Å": 7.48, "neighbours": 2, "spins": "opposed", "J_meV": -0.08}]}, "structure": {"cell": {"a": 8.714, "b": 7.346, "c": 13.177, "beta": 123.93}, "sites": [["N", "4e", 0.2405, 0.1785, 0.4757], ["H", "4e", -0.0013, 0.7836, 0.3289], ["H", "4e", 0.0471, 0.7539, 0.6267], ["H", "4e", 0.0977, 0.1316, 0.0119], ["H", "4e", 0.1715, 0.5498, 0.043], ["H", "4e", 0.2077, 0.0942, 0.4043], ["H", "4e", 0.2493, 0.1466, 0.6374], ["H", "4e", 0.4585, 0.6095, 0.6715], ["Cu", "4e", 0.4745, 0.1956, 0.0252], ["C", "4e", 0.0879, 0.189, 0.9323], ["C", "4e", 0.2698, 0.0633, 0.5774], ["P", "4e", 0.116, 0.4982, 0.3546], ["P", "4e", 0.4914, 0.0198, 0.3325], ["O", "4e", 0.0221, 0.6602, 0.3748], ["O", "4e", 0.035, 0.0383, 0.7215], ["O", "4e", 0.328, 0.5222, 0.4309], ["O", "4e", 0.3829, 0.6133, 0.8586], ["O", "4e", 0.4287, 0.0107, 0.1949], ["O", "4e", 0.4759, 0.2157, 0.3598]], "relaxed_in": "r²SCAN+rVV10", "starting_structure": "a measured one from the Crystallography Open Database"}, "ground_state": {"method": "r²SCAN+rVV10", "program": "dft", "energy_above_hull_meV_per_atom": 134, "magnetic_order": "antiferromagnetic", "kind_of_order_is_decided_in_this_method": false}, "notes_on_the_results": {"notes": ["They are fitted to E = −Σ J e·e over pairs of unit vectors, so a positive J favours parallel spins. There are 6 couplings, out to 7.5 Å, which take in those of longer bonds. Of the couplings, 4 are too small to tell from none, and taken as none. The fit misses the energies by 0.05 meV per spin, where those energies span 1.1 meV per spin. So large a misfit could hide weak couplings that matter, so the results are rough.", "All of one atom's couplings add up to: Cu +1.06 meV. In such a sum each counts as positive where it favours this order. In the model, parallel spins lie 1.1 meV per spin above this order, with the structure held.", "In the model this order is stable against every small turn, so no spiral, canting or other order lies lower.", "In one direction its order has next to no stiffness, since its layers or chains are hardly coupled or since couplings cancel, and a lone layer or chain of such spins never quite orders. So the Monte Carlo's figure is only an estimate: the temperature at which the order spreads across the finite sample that was simulated, or across one of its layers. Whether and where the real crystal orders would depend on its anisotropy and on quantum fluctuations, which are left out.", "The magnons are from linear spin-wave theory without anisotropy. The long waves' speed in the slowest direction couldn't be settled.", "The remaining notes are on the crystal's structure and ground state.", "The magnetic order is undecided, since the lowest states are too close to rank with confidence.", "The gap depends on the order: in r²SCAN+rVV10 and on the same k-points, another state, with a net moment of 0.5 μB per formula unit, has a gap that is 0.08 eV narrower."]}, "run_times": {"this_property": ["r²SCAN+rVV10 single point, 12 runs (spin-polarised): from 11 s (76 atoms, 18 k-points) to 35 s (152 atoms, 8 k-points) on 16 vCPUs, summing to 5.0 min.", "UppASD, classical Heisenberg Monte Carlo temperature scan with the model's ground state and spin waves (4 spins and 6 couplings per cell, supercells of some thousands of spins): 32 s on 16 vCPUs (AMD EPYC).", "Together these used 89 vCPU-minutes."]}}